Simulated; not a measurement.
{"film": "amorphous InGaZnO₄", "defect": "an oxygen vacancy", "method": "Plane-wave PAW DFT in VASP 6.6.1, with the potentials In_d, Ga_d_GW, Zn, O and H, at 450 eV, in a periodic amorphous cell of about 72 metal atoms, made self-consistent at the one k-point (¼, ¼, ¼). Each run begins with a rough one in PBEsol, which in a charged cell gives a BRMIX warning, as it starts from neutral atoms. Every run is a single point at a structure that r²SCAN relaxed in our DFT code, in a cell that a learned potential had quenched. A defect's structure is a minimum from a search about one site. It needn't be the lowest there, nor its charge the stable one. The cell has one defect for about 100 O, and a uniform background cancels any charge. Its O are matched to the perfect film's by the least movement, which also names any vacant site, and a distance from the defect is from the nearest of that site and its H. r²SCAN and LAK are meta-GGAs, and HSE06 is a screened hybrid. A shift is a core electron's binding energy, as XPS sees it, less its element's mean in the perfect cell. An initial-state shift has no hole, and is that of the depth of r²SCAN's 1s level, for the metals too. A shift with the hole comes from the cost in total energy of taking an electron from one atom's O 1s, In 3d, Ga 2p or Zn 2p shell and out of the cell, while the valence electrons relax, without spin, and the atoms and the other core electrons are held. That cost less the 1s level's depth is set against its mean over eight O, or two atoms of that metal, drawn at random from the perfect cell, and the difference is added to the initial-state shift. A defect's cell is aligned with the perfect one on the levels of the half of the atoms that lie furthest from the defect. The atoms described are any hydroxyl's O, the nearest metal to any H on metal and, where electrons are trapped, the nearby metal or pair of metals whose spheres gain most s electrons in r²SCAN. Beside an H, those must also match the metals that hold the electrons in our DFT code. If that leaves no O or no metal, the most changed one is added, which is that within 4 Å whose 1s level the defect moves most, up or down. In, Ga and Zn count as bonded to O within 2.65, 2.35 and 2.5 Å, and to H within 2.45, 2.2 and 2.25, and H to O within 1.3.", "film's_making": "The film is modelled by 8 cubic, periodic and stoichiometric cells of 168 atoms, with no surface and no hydrogen of their own. A learned potential cooled each from a melt, at 10 K/ps from 1,900 to 700 K, at no pressure. r²SCAN relaxed the cells to zero pressure, though a cube keeps a shear stress of about 1 GPa, and aged them: it put a vacancy (neutral, and +2) or a proton at each O, or a hydride beside each metal atom, relaxed, undid that and relaxed again, and kept any form that was over 0.04 eV lower with no O–O or metal–metal bond. A wider search can still find lower ones. A sputtered or ALD film isn't made so, and its structure may differ.", "known_errors": "An initial-state shift can have the wrong sign beside a defect: in our first 450 or so defects, r²SCAN's hole added 0.4 to 1.0 eV at a hydroxyl, and took 0.3 to 1.0 eV from a metal with trapped electrons, 0.2 ± 0.1 from a hydride's metal and 0.1 ± 0.2 from an O beside a vacancy. Beside a charged defect that was alone, with no free carriers, the shifts would be roughly 0.2 eV higher for each positive charge and lower for each negative one, which can be 100% of them, and that isn't added. The few drawn atoms leave the zero of the shifts with a hole unsure by about 0.04 eV, or 8% of a shift of 0.5 eV. In five defects' cells, a cutoff of 600 eV or four k-points moved r²SCAN's shifts by at most 0.01 eV, or 2% of their mean size. Between gases, such shifts were within about 5% of those of PySCF with all electrons, though each metal had only two or three gases. No larger cell was tried, and no second code has repeated a film.", "lab_check": "Against hydroxyls' measured O 1s shifts in eight crystalline hydroxides and oxyhydroxides, r²SCAN's were 14% (0.16 eV) off on average, mostly too small, which passes our bar of 25%. LAK's and HSE06's were 12% off. In amorphous InGaZnO₄, ZnGa₂O₄ and ZnAl₂O₄, seven separations of O 1s from a metal's line, less the same in that metal's own oxide, were 92% (0.23 eV) off in r²SCAN, which misses that bar, though the sources themselves scatter by 0.1 to 0.3 eV. The shifts of metal–metal bonds in GaSe and InSe had the right sign and were 33% too small, but are too few for a test. No shift at a vacancy or a hydride was checked.", "series": "XPS shifts: oxygen vacancies in amorphous InGaZnO₄", "cell": {"name": "cell 7, site 124", "atoms_with_no_defect": "In24 Ga24 Zn24 O96", "side_Å": 12.85, "film's_density_g/cm³": 5.84}, "charge": "+2", "metals_about_the_vacant_site_in_the_perfect_film": "InGaZn", "atoms_within_4_Å_of_the_defect_or_described_below,_by_their_numbers_in_this_cell,_xyz_in_Å": "the vacant site: 0.00 0.00 0.00; O 84: 1.27 -1.36 -0.61; Zn 48: 0.43 -0.95 1.75; O 124: -1.11 0.17 1.87; Ga 24: 0.13 -0.95 -2.08; O 150: -0.35 0.80 -2.14; In 19: 0.41 2.29 -0.88; O 138: 0.67 2.54 1.13; O 143: 2.54 1.30 -0.51; Ga 29: 2.95 -0.47 -0.84; O 111: -3.09 -0.26 -0.21; O 90: -1.34 -2.06 -1.96; O 149: -0.07 -2.92 1.37; O 165: -1.76 2.76 -0.50; Zn 57: 2.30 1.65 1.72; Ga 36: -2.89 -0.13 1.61; O 121: 1.34 0.30 3.04; In 23: -1.33 2.56 1.72; Ga 28: 1.15 -3.21 -0.05; Ga 43: -3.00 -1.79 -1.20; Zn 54: -3.37 1.58 -0.88; O 105: 2.35 -2.19 2.29", "atoms": [{"line": "O 1s of atom 149", "is": "the most changed O within 4 Å", "neighbours_(and_how_many_O_each_metal_has)": "Ga at 1.89 Å (4 O), Zn at 1.98 Å (4 O), Zn at 2.07 Å (4 O), In at 2.24 Å (5 O)", "from_the_defect_Å": 3.23, "in_the_perfect_film": "Ga at 1.86 Å (4 O), Zn at 1.92 Å (4 O), In at 2.15 Å (5 O), Zn at 2.38 Å (5 O)", "moved_from_there_Å": 0.25, "initial-state_shift_in_r²SCAN_eV": 0.94, "of_which_the_change_from_the_perfect_film_eV": 0.93, "shift_with_the_hole_eV": {"r²SCAN": 0.78, "LAK": 0.8, "HSE06": 0.81}}, {"line": "Zn 2p of atom 48", "is": "the most changed metal within 4 Å", "neighbours": "O at 1.91, 2.01, 2.07 and 2.34 Å; nearest metal Ga at 2.98 Å", "from_the_defect_Å": 2.04, "in_the_perfect_film": "O at 1.93, 1.94, 2.01, 2.18 and 2.38 Å; nearest metal In at 3.14 Å", "moved_from_there_Å": 0.15, "initial-state_shift_in_r²SCAN_eV": 0.77, "of_which_the_change_from_the_perfect_film_eV": 1.27, "shift_with_the_hole_eV": {"r²SCAN": 0.73, "LAK": 0.79, "HSE06": 0.79}}], "other_atoms_within_4_Å": {"columns": "the atom (and its neighbours), its distance from the defect in Å, its initial-state shift in r²SCAN, and the change in that from the perfect film, in eV", "rows": ["O 84 (Ga3, was Ga3Zn) 1.96 1.48 0.87", "O 124 (InGaZn, was InGaZn2) 2.19 -0.34 0.16", "Ga 24 (4 O, was 5 O) 2.29 0.34 0.51", "O 150 (InGa2) 2.31 0.56 0.81", "In 19 (5 O, was 6 O) 2.48 0.22 0.72", "O 138 (In2Zn) 2.86 -0.33 0.29", "O 143 (InGa2Zn) 2.90 0.58 0.03", "Ga 29 (4 O) 3.10 0.43 -0.13", "O 111 (Ga2Zn) 3.11 0.07 -0.04", "O 90 (InGa2) 3.14 0.58 0.43", "O 165 (In2GaZn) 3.31 0.41 0.04", "Zn 57 (5 O) 3.31 0.17 0.13", "Ga 36 (4 O) 3.31 -0.12 0.01", "O 121 (In2Zn2) 3.33 0.19 0.48", "In 23 (6 O, was 5 O) 3.36 -0.33 -0.06", "Ga 28 (4 O) 3.41 0.53 0.61", "Ga 43 (4 O) 3.69 0.42 0.09", "Zn 54 (4 O) 3.82 0.14 -0.01", "O 105 (In2Zn2, was In2Zn) 3.94 -0.04 0.54"]}, "initial-state_shifts_in_r²SCAN_of_the_cell's_95_O": {"mean_change_from_the_perfect_film_of_the_11_within_4_Å_eV": 0.41, "greatest_eV": {"here": 1.48, "at_the_same_sites_in_the_perfect_film": 0.81}, "number_over_+0.8_eV": {"here": 2, "at_the_same_sites_in_the_perfect_film": 1}}, "rough_addition_to_the_shifts_beside_the_defect_if_it_were_alone,_with_no_background_or_free_carriers,_as_a_point_charge_in_the_film's_calculated_static_permittivity_eV": 0.4, "mean_seconds_for_one_hole_on_16_vCPUs,_with_the_last_two_starting_from_r²SCAN's_orbitals": {"the start in PBEsol": 269, "r²SCAN": 429, "LAK": 456, "HSE06": 3626}, "run_times": ["r²SCAN ground state, with core levels and field gradients, in VASP, 2 runs (167 to 168 atoms): 524 to 541 s each on 16 vCPUs (AMD EPYC).", "single points with a core hole in r²SCAN, then LAK, then HSE06, in VASP, 2 runs (167 atoms): 4,235 to 5,329 s each on 16 vCPUs (AMD EPYC).", "LAK ground state, with core levels and field gradients, in VASP (167 atoms): 1,500 s on 16 vCPUs (Intel Xeon).", "HSE06 ground state, with core levels and field gradients, in VASP (167 atoms): 2,004 s on 16 vCPUs (Intel Xeon)."]}